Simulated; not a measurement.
{"formula": "LiNd2OsO6", "space_group": "P2_1/c", "property": "Bader charges", "method": {"name": "r²SCAN, with Bader's analysis of the density", "program": "our DFT code", "known_error": "In our tests on ten compounds of lanthanides with 4f in the core, our DFT code's charge on the lanthanide was 0.03 to 0.08 e higher than VASP's, and no other element's differed by more."}, "notes": ["A Bader charge is not an oxidation state: in a salt it's usually smaller, and in an alloy it also counts how the atoms share the space.", "Our own script averages the atoms' charges, and gives any maximum of the density on a bond between two like atoms of a non-metal or metalloid to those atoms.", "The values leave out spin–orbit coupling.", "The remaining notes are on the crystal's structure and ground state.", "Nd is calculated as trivalent, with its 4f electrons held in the core, so their moment and levels are left out. Its PAW file is pslibrary's, regenerated with an added f projector that was set by agreement with VASP.", "With spin–orbit coupling a gap in r²SCAN is usually too narrow, so it needn't be nearer the real one than the gap without.", "The ground state's values with spin–orbit coupling are our DFT code's without it, plus the changes that VASP finds in r²SCAN, since our DFT code can't add it with our PAW files that hold 4f electrons in the core.", "The magnetic orders were compared without spin–orbit coupling, which is strong on Os, and can change which is lowest.", "r²SCAN can choose the wrong magnetic order, or give one to a crystal that really has none."], "caution": "The crystal's structure or ground state is in some doubt; see the notes after the results.", "structure": {"cell": {"a": 5.438, "b": 5.763, "c": 9.421, "beta": 124.72}, "sites": [["Li", "2a", 0, 0, 0], ["Nd", "4e", 0.2328, 0.0677, 0.7489], ["Os", "2d", 0.5, 0, 0.5], ["O", "4e", 0.1597, 0.1878, 0.4535], ["O", "4e", 0.2656, 0.7131, 0.4488], ["O", "4e", 0.3502, 0.0285, 0.2559]], "relaxed_in": "r²SCAN", "starting_structure": "a calculated one from the Materials Project"}, "values": {"mean_charges_e": {"Li": 0.91, "Nd": 2.22, "Os": 2.25, "O": -1.27}, "mean_basin_volumes_Å3": {"Li": 2.9, "Nd": 15.9, "Os": 10.4, "O": 12.7}}, "ground_state": {"method": "r²SCAN", "program": "our DFT code", "energy_above_hull_meV_per_atom": 0, "magnetic_order_without_4f_moments": "antiferromagnetic"}, "notes_on_the_results": {"notes": ["The remaining notes are on the crystal's structure and ground state.", "The ground state's band edges weren't searched for again with spin–orbit coupling, so its gap with that may be too wide.", "Without a U, the gap in r²SCAN of a compound with moments on an open d shell can be several times too narrow."]}, "run_times": {"this_property": ["Our DFT code, r²SCAN single point with Bader charges (40 atoms, 96 k-points, spin-polarised): 69 s on 16 vCPUs (AMD EPYC)."]}}